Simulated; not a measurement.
{"formula": "SrMg3TiN4", "space_group": "I4_1/a", "property": "point defect", "of": {"defect": "Ti vacancy"}, "method": {"name": "r²SCAN supercell at one k-point, searched from several starting structures in PBEsol, corrected for its size, and set against HSE06's band edges", "program": "VASP 6.6.1, with our DFT code for the band edges and the permittivity, and pydefect 0.10.1 for the correction", "known_error": "This sort of defect wasn't checked systematically, but donors' levels deeper than 0.1 eV were 0.4 eV from measured ones on average, and anion vacancies' 0.6 eV, and localised holes were up to 0.8 eV too deep; formation energies were 0.5 eV off for Schottky and Frenkel pairs, nearly all in halides, and a like calculation of neutral oxygen vacancies was 0.8 eV off."}, "notes": ["Charges from +4 to −4 were calculated, in a supercell of 72 atoms whose images lie 10.8 Å apart. There, at one mean-value k-point, away from Γ, VASP relaxed 71 defect structures with PBEsol, and then, with r²SCAN, the best at each charge that the defect held. A relaxation stops, often at its first step in the second functional, once it is predicted to gain under 4 meV more in the first or 8 meV in the second, and that gain is counted. One that runs out of steps may have up to 50 meV left. The size correction (after Kumagai and Oba) uses a static permittivity of 15 to 22 by axis.", "The remaining notes are on the crystal's structure and ground state.", "The gap in r²SCAN is typically 20 to 30% too narrow, by our tests."], "caution": "Some of these results are doubtful; see the notes after them.", "structure": {"origin_choice": 2, "cell": {"a": 11.845, "c": 13.731}, "sites": [["Sr", "16f", 0.2446, 0.0042, 0.3155], ["Mg", "16f", 0.0158, 0.4021, 0.8177], ["Mg", "16f", 0.023, 0.4083, 0.5596], ["Mg", "16f", 0.0237, 0.4078, 0.0626], ["Ti", "16f", 0.0273, 0.4205, 0.31], ["N", "16f", 0.0631, 0.0862, 0.4276], ["N", "16f", 0.0657, 0.0787, 0.1943], ["N", "16f", 0.0758, 0.0759, 0.6864], ["N", "16f", 0.0848, 0.0837, 0.9422]], "relaxed_in": "r²SCAN", "starting_structure": "a guess, made by putting other elements into another crystal's structure, and relaxing or resizing it with learned potentials"}, "values": {"host_band_gap_eV": 3.59, "stable_charges": null, "transition_levels": [{"charges": "+4/+3", "above_valence_band_eV": 0.21, "below_conduction_band_eV": 3.38}, {"charges": "+3/+2", "above_valence_band_eV": 1.13, "below_conduction_band_eV": 2.47}, {"charges": "+2/+1", "above_valence_band_eV": 1.67, "below_conduction_band_eV": 1.93}, {"charges": "+1/0", "above_valence_band_eV": null, "below_conduction_band_eV": null}, {"charges": "0/-1", "above_valence_band_eV": null, "below_conduction_band_eV": null}, {"charges": "-1/-2", "above_valence_band_eV": 1.82, "below_conduction_band_eV": 1.78}, {"charges": "-2/-3", "above_valence_band_eV": null, "below_conduction_band_eV": null}, {"charges": "-3/-4", "above_valence_band_eV": 2.38, "below_conduction_band_eV": 1.21, "kind": "hole localised at the defect"}], "formation_energy_with_fermi_level_at_valence_band_top_eV": {"+4": 1.4, "+3": 1.61, "+2": 2.74, "+1": 4.41, "0": null, "-1": 7.93, "-2": 9.75, "-3": 11.79, "-4": 14.17}, "formation_energy_with_fermi_level_in_mid_gap_eV": null, "growth_for_these_energies": {"favours_the_defect": "most", "chemical_potentials_from_elements_at_0_K_eV": {"Ti": -4.12}, "in_equilibrium_with": ["N₂ gas at 1000 K and 1 bar", "solid Mg₃N₂ from the Materials Project", "solid SrMg₂N₂ from the Materials Project"]}, "opposite_growth": {"chemical_potentials_from_elements_at_0_K_eV": {"Ti": -1.55}, "in_equilibrium_with": ["solid SrMg₂ from the Materials Project", "solid Sr₆Mg₂₃ from the Materials Project", "solid MgTi₅N₆ from Alexandria"], "adds_to_formation_energy_eV": 2.57}, "unpaired_electrons": {"+4": 0, "+3": 1, "+2": 0, "+1": 1, "0": 0, "-1": 3, "-2": 2, "-3": 1, "-4": 0}, "capture_of_a_carrier": {"charge_before": -2, "captures": "hole", "zero_phonon_line_eV": 1.82, "relaxation_energy_eV": 0.58, "mean_phonon_energy_meV": 49, "huang_rhys_factor": 11.8, "classical_barrier_to_nonradiative_capture_eV": 0.65, "emission_peak_if_radiative_eV": 1.23, "emission_width_at_300_K_eV": 0.46}}, "ground_state": {"method": "r²SCAN", "program": "our DFT code", "energy_above_hull_meV_per_atom": 0, "magnetic_order": "none"}, "notes_on_the_results": {"notes": ["Aligned by the mean electrostatic potential, HSE06's valence-band top lies 0.51 eV below r²SCAN's, and its conduction-band bottom 0.03 eV above r²SCAN's, whose gap is 3.06 eV with the supercell's settings. Unless it is said below, a deep level stays put while those edges move, so its depth changes by that edge's shift.", "The level (−2/−3) isn't settled, since if the localised hole comes out too deep, it comes out too near the valence band. The crossing (−2/−4) doesn't depend on that, and lies 2.21 eV above the valence-band top. At the level (−3/−4) the hole is localised on a single N (one with 3 Mg and 2 Sr neighbours). Its energy is taken from the orbital that it empties, in the distorted cell with that orbital filled, since r²SCAN would spread it out, and moves with the valence-band top from r²SCAN to HSE06.", "At a charge of −4, its 4 nearest N (at first 1.93 Å away) move by 0.2 to 0.5 Å outwards. At a charge of −2, with two unpaired electrons and 69% of the atoms' spin on two N, its 4 nearest N (at first 1.93 Å away) move by 0.1 to 0.4 Å outwards. At a charge of −1, with three unpaired electrons and 84% of the atoms' spin on four N, its 4 nearest N (at first 1.93 Å away) move by 0.1 to 0.3 Å outwards. At a charge of +1, with one unpaired electron, one N atom nearby moves 2.0 Å, into the empty site, and then has 2 N at 1.33 Å. At a charge of +2, one N atom nearby moves 2.4 Å, into the empty site, and then has 3 N at 1.35 to 1.39 Å. At a charge of −3 the defect has the localised hole. 68% of its orbital is on one N, with 7% on one Sr and 6% on another N nearby. The first N's 3 bonds to Mg, of 1.98 to 2.05 Å, lengthen by 0.05 Å, and its 2 bonds to Sr, of 2.46 to 2.54 Å, lengthen by 0.14 Å.", "At a charge of 0 it or the atoms near it can rearrange, but the best such structure that was found misses being stable by 0.44 eV where it comes nearest: one N atom nearby moves 1.4 Å, and then has 1 N at 1.27 Å, while one other N atom moves 1.2 Å.", "At a charge of −2 the defect can capture a hole from the valence-band top, which frees 1.82 eV. The atoms then move, by 1.8 amu^½ Å in mass-weighted distance, and give 0.58 eV to phonons, so the emission peaks at 1.23 eV. Of that relaxation, 0.28 eV is the correction for the cell's size, mostly for the ions' polarisation beyond it. The motion and its forces are only those within the cell. By the forces that set off that motion, the phonons' mean energy is 49 meV, and so the Huang–Rhys factor is 12. That makes the band 0.40 eV wide at half its height in the cold, and 0.46 eV at 300 K. The two states' parabolas cross 0.65 eV up, which is the classical barrier to capture without light. Any error in HSE06's gap passes into these energies. Stiff modes rule the phonons' mean energy, so the Huang–Rhys factor is a lower bound. In our tests in GaN, this method's emission peaks were 0.15 to 0.9 eV too low.", "At a charge of −2 or above, the vacancy's holes can bond the anions around it in many ways. So further starting structures brought those anions together, or moved one towards the empty site. The most promising new structures, if any, were also relaxed in r²SCAN, and count where it finds them clearly lower. A still lower one isn't ruled out. That near the valence-band top, and at so high a charge, (+4/+3) may not lie in the gap at all, given the error of the correction for the cell's size.", "The closed shell at a charge of 0 came out unstable beside a stable open one, from whose structure it wasn't started. So a lower form or spin of it may have been missed, and its energy and levels aren't settled. That charge may be the lowest in mid-gap, so the energy there isn't settled.", "These numbers aren't settled, and are only for information. The charges that came out stable are +4, +3, +2, +1, −1, −2, −3 and −4. With the Fermi level at the valence-band top, the formation energy came out at 6.61 eV at a charge of 0. Counted from the valence-band top, the runs put the level (+1/−1) at 1.76 eV and the level (−2/−3) at 2.04 eV. In mid-gap the formation energy came out at 6.14 eV.", "N₂ is taken as no richer than at 1000 K and 1 bar, and all else is at 0 K. With the Fermi level less than 0.05 eV below the conduction-band bottom its energy is below zero, so it would form until it had pushed the Fermi level back.", "The size correction reaches 2.8 eV, so the energy at a charge of −4 is less sure. The level (+4/+3) lies inside r²SCAN's own valence band, and would leave the gap if it moved with that edge to HSE06's. The charges −2 and −3 are stable by 0.17 eV at most, which is within this method's error, so they may not all be stable. Its structure at a charge of +4 and +3 isn't described here, and may differ by bonds that are broken or made. Each charge's spin was chosen at a k-point that splits degenerate levels, and in PBEsol unless another came close there, so a higher one may be the true one. At a charge of +2 it has in effect become N on Ti's site beside a vacancy of N. No barrier to that change was calculated, so a plain vacancy may persist, with other levels. Only the nearest neighbours are listed, so longer bonds may be left out. HSE06 often makes so wide a gap too narrow, by a few tenths of an eV or, in the widest, by over 2 eV, so levels may lie further from one edge or both than is given, and one just inside the true gap may be missed. The edges' error also passes into the formation energies of charged states, and of those with a shallow or localised carrier."]}, "run_times": {"this_property": ["Our DFT code, r²SCAN single point (72 atoms, 16 k-points): 14 s on 16 vCPUs (Intel Xeon).", "Our DFT code, HSE06 single point with band energies (72 atoms, 2×2×2 k-mesh, bands at 2 k-points): 4.5 min on 32 vCPUs (Intel Xeon).", "Our DFT code, r²SCAN single point with band energies (72 atoms, 3×3×3 k-mesh, bands at 4 k-points): 13 s on 16 vCPUs (AMD EPYC).", "Our DFT code, r²SCAN DFPT Γ-point phonons, permittivity and Born charges with their ground state (72 atoms, 16 k-points, further k-points of its own for the field's response): 10 min on 16 vCPUs (Intel Xeon).", "pydefect, finite-size charge corrections, 79 runs: 2 to 4 s each on 4 vCPUs, summing to 3.1 min.", "Its runs, timed or not, include those on the perfect crystal, and any on an element, but not those behind its hull of competing phases."]}}